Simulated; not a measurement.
{"formula": "Tl3TaSe3S", "space_group": "R3m", "property": "electric field gradients and quadrupole couplings", "method": {"name": "r²SCAN+rVV10", "program": "dft", "known_error": "In our tests on 74 crystals, 83 quadrupole couplings of various elements lay typically 10% from the measured ones, and within 25% four times in five, though small ones can be far off."}, "notes": ["The gradients are for atoms at rest. Vzz is the tensor's principal value of largest size. A coupling is the size of eQVzz/h, for the isotope's tabulated quadrupole moment Q (Stone, IAEA, INDC(NDS)-0833, 2021).", "Spin–orbit coupling is left out, which can move the gradients at and beside Tl and Ta. In our tests it moved some heavy elements' by next to nothing, and Bi's in Bi₂Se₃ by over half.", "We haven't compared a gradient at Tl with measurement, so the known error doesn't cover it.", "The remaining notes are on the crystal's structure and ground state.", "The gap in r²SCAN+rVV10 is typically 20 to 30% too narrow, by our tests.", "With spin–orbit coupling a gap in r²SCAN+rVV10 is usually too narrow, so it needn't be nearer the real one than the gap without."], "values": {"sites": {"Tl": {"Vzz_1e21_V_per_m2": -12.3, "asymmetry": 0.19}, "Ta": {"Vzz_1e21_V_per_m2": -2.41, "asymmetry": 0.0, "isotope": "181Ta", "quadrupole_coupling_size_MHz": 185, "highest_NQR_line_MHz": 39.6}, "Se": {"Vzz_1e21_V_per_m2": -4.81, "asymmetry": 0.29}, "S": {"Vzz_1e21_V_per_m2": -3.06, "asymmetry": 0.0, "Vzz_axis": "along c (towards a neighbouring Ta)", "isotope": "33S", "quadrupole_coupling_size_MHz": 5.13, "highest_NQR_line_MHz": 2.56}}}, "structure": {"cell": {"a": 11.182, "c": 6.631}, "sites": [["Tl", "9b", 0.1596, 0.8404, 0], ["Ta", "3a", 0, 0, 0.6434], ["Se", "9b", 0.1178, 0.8822, 0.5282], ["S", "3a", 0, 0, 0.9839]], "relaxed_in": "r²SCAN+rVV10", "starting_structure": "a calculated one from the Open Quantum Materials Database"}, "ground_state": {"method": "r²SCAN+rVV10", "program": "dft", "energy_above_hull_meV_per_atom": 0, "magnetic_order": "none"}, "notes_on_the_results": {"notes": ["By Löwdin's projections, S's p orbital along the axis of Vzz holds 1.50 electrons, and the two across it 1.51 each on average. These counts move charge from anions to cations, so they compare only between sites with like neighbours, and to about 0.03 electron. In our tests an imbalance of under 0.2 electron followed the gradient poorly."]}, "run_times": {"this_property": ["r²SCAN+rVV10 single point with electric field gradients (8 atoms, 6×6×6 k-mesh): 52 s on 4 vCPUs (Intel Xeon).", "r²SCAN+rVV10 single point (8 atoms, 6×6×6 k-mesh): 64 s on 4 vCPUs (Intel Xeon).", "Together these used 7.7 vCPU-minutes."]}}